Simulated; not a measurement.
{"formula": "Ba2Cd2As3", "space_group": "C2/m", "property": "Bader charges", "method": {"name": "r²SCAN+rVV10, with Bader's analysis of the density", "program": "our DFT code", "known_error": "In our tests on over 100 crystals, our DFT code's and VASP's mean charges of an element differed by 0.01 e in the median, and by about 0.3 e at most, in perchlorates, where our DFT code's match a calculation with all the electrons."}, "notes": ["Sites are numbered by element in the order of the structure's list, and are given only where an element's atoms differ by 0.05 e or more.", "A Bader charge is not an oxidation state: in a salt it's usually smaller, and in an alloy it also counts how the atoms share the space.", "Our own script averages the atoms' charges, and gives any maximum of the density on a bond between two like atoms of a non-metal or metalloid to those atoms."], "caution": "The crystal's structure or ground state is in some doubt; see the notes after the results.", "structure": {"cell": {"a": 17.216, "b": 4.56, "c": 12.747, "beta": 126.73}, "sites": [["Ba", "4i", 0.1077, 0, 0.4521], ["Ba", "4i", 0.2314, 0, 0.8318], ["Cd", "4i", 0.0893, 0, 0.1512], ["Cd", "4i", 0.4584, 0, 0.1855], ["As", "4i", 0.1156, 0, 0.9607], ["As", "4i", 0.3482, 0, 0.7005], ["As", "4i", 0.4278, 0, 0.383]], "relaxed_in": "r²SCAN+rVV10", "starting_structure": "a measured one from the Crystallography Open Database"}, "values": {"mean_charges_e": {"Ba": 1.32, "Cd": 0.41, "As": -1.16}, "charges_of_unlike_sites_e": {"Cd1": 0.45, "Cd2": 0.38, "As1": -1.15, "As2": -1.22, "As3": -1.1}, "mean_basin_volumes_Å3": {"Ba": 27.6, "Cd": 22.4, "As": 33.5}}, "ground_state": {"method": "r²SCAN+rVV10", "program": "our DFT code", "energy_above_hull_meV_per_atom": 0, "magnetic_order": "none"}, "notes_on_the_results": {"notes": ["The remaining notes are on the crystal's structure and ground state.", "In r²SCAN+rVV10, a gap as narrow as this crystal's is often half the real one, or less."]}, "run_times": {"this_property": ["Our DFT code, r²SCAN+rVV10 single point with Bader charges (14 atoms, 108 k-points): 18 s on 16 vCPUs (AMD EPYC)."]}}